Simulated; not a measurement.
{"formula": "Li3OsBr8", "space_group": "C222", "property": "magnetic ordering temperature, exchange couplings and magnons", "method": {"name": "r²SCAN+rVV10 fit to collinear orders' energies, with a classical Monte Carlo", "program": "The DFT code and UppASD 6.0.2", "known_error": "On insulators in our tests, it came within a quarter of the measured ordering temperature for 8 of 17, and was mostly too high."}, "notes": ["The couplings are from the energies of collinear orders, with the relaxed crystal held. 10 runs were made, in cells of up to 24 atoms. The k-meshes have 30 to 36 points.", "The magnons are from linear spin-wave theory without anisotropy.", "The Curie–Weiss temperature is much rougher than an ordering temperature, and can have the wrong sign where couplings compete.", "A coupling's neighbours are the number of such pairs that an atom of its first site has, on average.", "With the same couplings, quantum spins S would have mean-field and Curie–Weiss temperatures (S + 1)/S times as large as these classical ones.", "The values leave out spin–orbit coupling.", "The remaining notes are on the crystal's structure and ground state.", "The ground state's two gaps alone don't show whether spin–orbit coupling has inverted the bands.", "Without a U, the gap in r²SCAN+rVV10 of a compound with moments on an open d shell can be several times too narrow.", "The magnetic orders were compared without spin–orbit coupling, which is strong on Os, and can change which is lowest.", "r²SCAN+rVV10 can choose the wrong magnetic order, or give one to a crystal that really has none."], "values": {"neel_temperature_K": 65, "mean_field_temperature_K": 99, "curie_weiss_temperature_K": -121, "model_keeps_the_order": true, "magnon_bandwidth_meV": 19, "fastest_magnon_speed_km_per_s": 13, "slowest_magnon_speed_km_per_s": 7.3, "mean_spins_with_what_they_induce_μB": {"Os": 3.0}, "chief_couplings": [{"pair": "Os–Os", "distance_Å": 6.42, "neighbours": 4, "spins": "opposed", "J_meV": -5.92}, {"pair": "Os–Os", "distance_Å": 7.73, "neighbours": 2, "spins": "opposed", "J_meV": -2.32}, {"pair": "Os–Os", "distance_Å": 7.73, "neighbours": 2, "spins": "parallel", "J_meV": -1.43}]}, "structure": {"cell": {"a": 7.735, "b": 10.258, "c": 7.729}, "sites": [["Li", "2a", 0, 0, 0], ["Li", "4k", 0.25, 0.25, 0.8004], ["Os", "2d", 0, 0, 0.5], ["Br", "4g", 0, 0.2544, 0], ["Br", "4h", 0, 0.2388, 0.5], ["Br", "8l", 0.2295, -0.0017, 0.7251]], "relaxed_in": "r²SCAN+rVV10", "starting_structure": "a calculated one from the Alexandria database"}, "ground_state": {"method": "r²SCAN+rVV10", "program": "dft", "energy_above_hull_meV_per_atom": 46, "magnetic_order": "antiferromagnetic"}, "notes_on_the_results": {"notes": ["They are fitted to E = −Σ J e·e over pairs of unit vectors, so a positive J favours parallel spins. There are 3 couplings, out to 7.7 Å, which take in those of longer bonds. The fit misses the energies by 0.10 meV per spin, where those energies span 28 meV per spin.", "All of one atom's couplings add up to: Os +25.5 meV. In such a sum each counts as positive where it favours this order. In the model, parallel spins lie 28 meV per spin above this order, with the structure held.", "In the model this order is stable against every small turn, so no spiral, canting or other order lies lower."]}, "run_times": {"this_property": ["r²SCAN+rVV10 single point, 10 runs (24 atoms, spin-polarised): from 12 s (36 k-points) to 32 s (32 k-points) on 16 vCPUs (Intel Xeon), summing to 3.4 min.", "UppASD, classical Heisenberg Monte Carlo temperature scan with the model's ground state and spin waves (2 spins and 8 couplings per cell, supercells of some thousands of spins): 17 s on 16 vCPUs (AMD EPYC).", "Together these used 59 vCPU-minutes."]}}